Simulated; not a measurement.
{"material": "amorphous Ge₃₄Te₆₆", "family": "selector and phase-change alloys", "design": {"base": "Te", "second": "Ge", "second_percent": 34, "third": null, "third_percent": 0, "fourth": null, "fourth_percent": 0}, "nominal_atomic_percent": {"Ge": 34.0, "Te": 66.0}, "method": "One cell of this glass, which learned potentials quenched from the melt and DFT then relaxed. One cell's values scatter about the glass's. The melts were cooled under a load, which was chosen to bring six trial glasses near their measured densities. So fast a quench leaves more disorder than a real glass has, and the composition may really crystallise or unmix. VASP then calculated the cells in r²SCAN+rVV10 at one k-point, without spin. A cell counts as relaxed if no force is over 0.15 eV/Å. A learned potential proposes how the ions follow a strain or a field, and directions in which it slides are pinned. That can leave one cell's modulus a fifth too high. The moduli are Voigt's averages, an upper bound. Neighbours are counted within 0.4 Å of the sum of their covalent radii but not across four-membered rings, and their means are over the atoms. The mean bond length averages each kind of bond's median. The formation energy is from the elements' crystals and molecules, whose runs had their own cutoff and k-meshes, with no correction. The electrons' responses are plain r²SCAN's. The spectrum is of independent electrons on a finer mesh, with the empty bands raised by HSE06's shift. Tauc's line is fitted where α is 100,000 to 400,000 per cm. The index is at 1550 nm, from that spectrum alone. The index leaves out the defects' absorption, below the Tauc gap or under 0.25 eV in r²SCAN. A nearly gapless cell's index can be a fifth from the others'.", "check_against_measurements": {"summary": "Against measurements on chalcogenide films and glasses, this method's mean error, and its root-mean-square error in a change, were: density 3% low and 4% (32 cases, and 1 with no value); Young's modulus 14% low and 20% (32 cases); index 7% high and 11% (18 cases); dielectric constant κ 4% high and 24% (8 cases, and 2 with no value); Tauc gap 22% low and 29% (27 cases). Over amorphous materials of all sorts, they were 1% high and 2% for 50 bond lengths, and 1% high and 13% for 53 coordination numbers. Between like materials the Tauc gap did no better than predicting no change. There were too few cases to judge dielectric constant κ. No formation energy or thermal conductivity was compared.", "properties": {"density": {"bar": "met", "least_change_taken_as_resolved": "10%"}, "Young's modulus": {"bar": "missed, with an error in a change of 20%, against a bar of 13% and 44% for predicting no change", "least_change_taken_as_resolved": "22%"}, "refractive index": {"bar": "missed, with an error in a change of 11%, against a bar of 3.5% and 22% for predicting no change", "least_change_taken_as_resolved": "13%"}, "mean bond length": {"bar": "missed, with an error in a change of 2.7% among films, against a bar of 2% and 22% for predicting no change", "least_change_taken_as_resolved": "4%"}, "mean coordination number": {"bar": "missed, with an error in a change of 13% (15% among films), against a bar of 10% and 69% for predicting no change", "least_change_taken_as_resolved": "17%"}}, "failed": {"Tauc gap, between like materials": "an error in a change of 29%, against a bar of 9% and 24% for predicting no change"}}, "atoms_in_the_cell": {"Ge": 34, "Te": 66}, "density_g_per_cm3": 5.564, "youngs_modulus_gpa": 26.94, "mean_coordination": 2.78, "mean_bond_length_angstrom": 2.729, "formation_energy_ev_per_atom": 0.063, "bulk_modulus_gpa": 19.344, "shear_modulus_gpa": 10.624, "failures": [], "structure_from_the_learned_potential": {"cubic_cell_side_angstrom": 14.695, "positions_angstrom": {"Ge": [[12.803, 2.062, 2.755], [2.507, 12.244, 7.956], [7.775, 2.647, 12.239], [10.519, 6.252, 0.16], [4.252, 3.897, 5.564], [12.697, 4.452, 6.758], [5.003, 0.337, 7.643], [7.576, 14.301, 3.356], [9.502, 11.836, 12.873], [13.626, 6.765, 6.289], [13.549, 6.86, 11.748], [7.041, 10.566, 1.155], [3.017, 9.202, 5.025], [9.507, 5.469, 8.63], [10.709, 10.688, 1.912], [5.827, 8.906, 12.257], [1.699, 1.56, 7.615], [3.427, 10.765, 1.139], [1.628, 1.371, 0.561], [8.684, 3.216, 1.574], [9.819, 2.09, 7.875], [0.402, 9.185, 8.147], [8.616, 10.855, 4.658], [2.361, 2.006, 11.47], [14.15, 4.082, 14.485], [14.624, 2.818, 6.345], [11.795, 10.127, 6.532], [1.958, 5.276, 12.643], [8.816, 4.934, 12.328], [1.532, 6.857, 6.316], [14.385, 9.547, 3.776], [12.59, 12.145, 10.146], [11.001, 0.167, 5.23], [4.888, 1.956, 2.659]], "Te": [[3.115, 11.588, 3.582], [7.443, 4.6, 3.624], [9.347, 1.145, 13.664], [5.4, 5.134, 11.273], [8.798, 8.932, 2.843], [13.73, 0.97, 0.575], [7.932, 5.893, 14.599], [7.542, 13.554, 11.991], [8.555, 0.079, 6.508], [1.558, 4.407, 4.929], [11.65, 8.616, 0.162], [0.161, 10.872, 10.35], [9.122, 7.034, 10.696], [5.048, 12.293, 14.421], [6.589, 0.859, 1.048], [3.919, 2.831, 8.212], [10.527, 10.566, 10.228], [1.158, 5.336, 8.569], [4.908, 4.608, 2.507], [12.638, 1.191, 8.638], [4.62, 6.875, 13.424], [11.363, 4.525, 13.121], [6.092, 1.376, 4.881], [6.177, 11.911, 3.944], [7.497, 3.757, 8.283], [12.527, 13.246, 7.767], [13.012, 9.493, 12.414], [9.089, 12.593, 0.885], [12.646, 8.056, 8.373], [4.143, 10.9, 12.116], [7.537, 1.373, 9.983], [1.359, 7.197, 10.565], [3.722, 13.836, 9.877], [2.747, 14.316, 6.159], [6.139, 8.022, 9.798], [14.085, 0.852, 4.685], [2.081, 3.908, 0.616], [13.337, 4.656, 2.839], [9.319, 6.658, 6.289], [10.348, 1.006, 2.677], [12.175, 8.236, 4.462], [11.184, 1.044, 11.344], [1.103, 10.621, 14.613], [10.681, 3.323, 5.564], [11.016, 12.093, 4.41], [11.89, 4.423, 9.279], [0.091, 10.959, 5.967], [5.399, 3.015, 13.176], [4.835, 6.274, 6.726], [9.275, 12.541, 8.455], [2.248, 14.663, 13.225], [1.456, 7.866, 3.081], [3.667, 9.267, 9.089], [0.046, 3.418, 11.825], [8.118, 9.474, 13.383], [12.792, 13.713, 12.241], [14.103, 11.443, 1.921], [10.606, 5.26, 2.589], [1.016, 0.253, 9.778], [4.823, 8.588, 1.282], [0.199, 6.737, 14.119], [6.777, 12.058, 9.74], [5.284, 7.793, 4.433], [4.737, 10.929, 7.076], [2.684, 0.606, 2.777], [8.987, 9.413, 6.958]]}}, "structure_relaxed_by_dft": {"cubic_cell_side_angstrom": 14.813, "positions_angstrom": {"Ge": [[13.111, 2.136, 2.732], [2.482, 12.396, 8.177], [7.879, 2.626, 12.327], [10.568, 6.187, 0.245], [4.167, 3.889, 5.883], [12.871, 4.465, 6.938], [5.092, 0.401, 7.996], [8.457, 13.926, 2.937], [9.555, 11.886, 12.634], [13.771, 6.766, 6.203], [13.539, 6.845, 11.866], [7.058, 10.606, 1.099], [2.941, 9.225, 5.006], [9.47, 5.676, 8.685], [10.799, 10.663, 1.885], [5.83, 8.963, 12.383], [1.77, 1.442, 7.729], [3.388, 10.914, 1.209], [1.803, 1.49, 0.618], [8.872, 3.171, 1.531], [9.79, 2.148, 7.966], [0.406, 9.306, 8.138], [8.735, 10.74, 4.585], [2.3, 2.145, 11.516], [14.316, 4.163, 14.667], [14.78, 2.763, 6.487], [11.959, 10.247, 6.508], [1.946, 5.376, 12.646], [8.858, 4.977, 12.421], [1.645, 6.78, 6.331], [14.458, 9.651, 3.791], [12.537, 12.245, 10.207], [11.19, 0.476, 5.325], [5.076, 1.969, 2.848]], "Te": [[3.126, 11.611, 3.673], [7.674, 4.582, 3.613], [9.392, 1.009, 13.714], [5.488, 5.173, 11.327], [8.815, 8.877, 2.735], [14.063, 0.931, 0.601], [7.978, 5.836, 14.769], [7.477, 13.585, 11.862], [8.557, 0.287, 6.286], [1.603, 4.295, 4.986], [11.727, 8.514, 0.145], [14.78, 10.898, 10.399], [9.2, 7.151, 10.856], [5.045, 12.441, 14.577], [6.891, 0.883, 1.321], [3.827, 2.907, 8.492], [10.367, 10.739, 10.14], [1.002, 5.34, 8.597], [5.024, 4.646, 2.735], [12.994, 1.141, 8.894], [4.696, 6.868, 13.526], [11.363, 4.462, 13.3], [5.857, 1.861, 5.363], [6.61, 12.181, 3.998], [7.608, 3.796, 8.331], [12.41, 13.487, 7.859], [12.971, 9.527, 12.433], [9.25, 12.647, 0.668], [12.786, 8.118, 8.291], [4.16, 10.993, 12.341], [7.586, 1.287, 10.086], [1.224, 7.227, 10.603], [3.85, 13.86, 10.119], [2.98, 14.361, 6.312], [6.218, 8.151, 9.904], [14.225, 0.859, 4.759], [2.09, 4.05, 0.698], [13.528, 4.793, 2.863], [9.026, 6.829, 6.323], [10.685, 1.045, 2.67], [12.233, 8.367, 4.467], [11.279, 1.018, 11.451], [1.021, 10.715, 14.81], [10.899, 3.281, 5.669], [10.914, 12.236, 4.356], [11.782, 4.571, 9.367], [0.091, 11.075, 5.997], [5.451, 3.009, 13.147], [4.861, 6.301, 6.776], [9.214, 12.788, 8.317], [2.509, 0.174, 13.363], [1.383, 7.904, 3.114], [3.652, 9.147, 9.125], [14.78, 3.473, 11.929], [8.138, 9.587, 13.478], [12.775, 13.737, 12.379], [14.223, 11.625, 2.004], [10.768, 5.309, 2.73], [1.067, 0.195, 9.95], [4.792, 8.721, 1.206], [0.214, 6.817, 14.164], [6.587, 12.314, 9.427], [5.231, 7.765, 4.441], [4.572, 10.942, 7.175], [2.883, 0.576, 2.785], [9.044, 9.602, 7.001]]}}, "run_times": ["melt and quench on a learned NEP in LAMMPS, and an anneal on PET-MAD-S 1.6, 6 runs (100 atoms): 736 to 865 s each on 4 vCPUs (Intel Xeon).", "r²SCAN+rVV10 relaxation in VASP, 6 runs (100 atoms): 643 to 1,820 s each on 16 vCPUs (AMD EPYC, Intel Xeon).", "r²SCAN response to a field in VASP, with no result: 67 s on 16 vCPUs (Intel Xeon).", "r²SCAN+rVV10 elastic constants in VASP, 6 runs (100 atoms): 756 to 1,732 s each on 16 vCPUs (AMD EPYC, Intel Xeon).", "HSE06 levels in VASP, 4 runs (100 atoms): 233 to 349 s each on 16 vCPUs (AMD EPYC, Intel Xeon).", "r²SCAN optical spectrum in VASP, 4 runs (100 atoms): 452 to 782 s each on 16 vCPUs (AMD EPYC, Intel Xeon).", "r²SCAN response to a field in VASP, 3 runs (100 atoms): 1,940 to 3,741 s each on 16 vCPUs (AMD EPYC, Intel Xeon).", "r²SCAN+rVV10 force constants in VASP, 3 runs (100 atoms): 490 to 824 s each on 16 vCPUs (AMD EPYC, Intel Xeon)."]}